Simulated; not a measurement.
{"formula": "Ca9Bi3N2", "space_group": "P-3m1", "property": "plasma frequency and Fermi velocity", "method": {"name": "r²SCAN+rVV10", "program": "The DFT code and BoltzTraP2 26.3.1", "known_error": "In our tests on 28 metals, its plasma frequencies missed the measured ones by 13% in the median and were mostly too high, most of all in the magnets Fe and FeSn, at 1.7 and 2.6 times the measured."}, "notes": ["BoltzTraP2 interpolated the bands from 94 irreducible k-points. The sums over the Fermi surface are at 300 K, without spin–orbit coupling. The plasma frequency is Drude's, unscreened. All electrons are taken to have one mean free path λ, which isn't calculated. Correlations that make electrons heavier are left out."], "values": {"plasma_frequency_eV": 2.11, "rms_fermi_velocity_1e5_m_per_s": 4.42, "resistivity_times_mean_free_path_1e-16_ohm_m2": 51.5, "lowest_plasma_frequency_eV": 1.84, "highest_plasma_frequency_eV": 2.23, "resistivity_times_mean_free_path_along_best_axis_1e-16_ohm_m2": 46.3, "resistivity_times_mean_free_path_along_worst_axis_1e-16_ohm_m2": 66.3}, "structure": {"cell": {"a": 6.964, "c": 8.534}, "sites": [["Ca", "3e", 0.5, 0, 0], ["Ca", "6i", 0.1731, 0.8269, 0.3241], ["Bi", "1a", 0, 0, 0], ["Bi", "2d", "1/3", "2/3", 0.6644], ["N", "2d", "1/3", "2/3", 0.1666]], "relaxed_in": "r²SCAN+rVV10", "starting_structure": "a calculated one from the Alexandria database"}, "ground_state": {"method": "r²SCAN+rVV10", "program": "dft", "energy_above_hull_meV_per_atom": 33, "magnetic_order": "none"}, "notes_on_the_results": {"notes": ["The plasma frequency is 2.23 eV in the ab plane and 1.84 along c, with a root mean square of 2.11. On their own k-mesh, these sums have 0.22 states per eV and atom at the Fermi level.", "The resistivity times λ is 46.3 × 10⁻¹⁶ Ω m² in the ab plane and 66.3 along c, with a harmonic mean of 51.5."]}, "run_times": {"this_property": ["r²SCAN+rVV10 single point with band energies, 3 runs (14 atoms, 144 k-points): from 11 s (bands at 38 k-points) to 34 s (bands at 94 k-points) on 16 vCPUs, summing to 70 s.", "BoltzTraP2, band interpolation and Boltzmann transport, 2 runs (14 atoms, 7 bands): 3 s (38 irreducible k-points) and 4 s (94 irreducible k-points) on 4 vCPUs (AMD EPYC).", "Together these used 19 vCPU-minutes."]}}